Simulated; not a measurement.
{"formula": "Sr3Ir4Sn4", "space_group": "I-43m", "property": "electron–phonon coupling and superconductivity", "method": {"name": "Harmonic phonons and their coupling to the electrons by linear response in r²SCAN, without spin–orbit coupling, and then the isotropic Eliashberg equations, with an assumed μ* of 0.13, the conventional value (arXiv:cond-mat/9604124), which we take at the phonons' root mean square energy", "program": "dft", "known_error": "In our tests on 39 superconductors it gave 0.3 to 5.5 times the measured transition temperature, and typically 1.3 times, on 20 its λ was typically 1.5 times the value inferred from experiment, and a few metals that hardly superconduct, or don't, got transitions of up to 12 K."}, "notes": ["The mesh of phonons stands for a supercell 14 Å wide. The electrons' smearing of 0.4 eV, with which the phonons were calculated, can hide a weak charge-density wave. For the sums over the Fermi surface, the phonons and their coupling were interpolated onto a much denser mesh.", "Our own script gets the gap at 0 K, which is Δ and not 2Δ, from the isotropic transition by Mitrović's fit, the coherence length from that gap, and the penetration depth from λ and the plasma energy, as means over directions for a crystal without defects."], "caution": "Some of these results are doubtful; see the notes after them.", "values": {"electron_phonon_coupling_lambda": 0.64, "lambda_by_the_element_that_moves": {"Sr": 0.2, "Ir": 0.25, "Sn": 0.2}, "three_lowest_branches_share_of_lambda_percent": 15, "most_strongly_coupled_share_of_the_zone_that_gives_half_of_lambda_percent": 45, "superconducting_temperature_K": 2.4, "superconducting_temperature_at_other_mu_star_K": {"0.10": 3.5, "0.16": 1.6}, "superconducting_temperature_anisotropic_K": 2.5, "superconducting_temperature_by_mcmillans_formula_K": 2.7, "superconducting_temperature_by_allen_and_dynes_formula_K": 2.8, "superconducting_gap_meV": 0.38, "gap_spread_percent": 23, "london_penetration_depth_nm": 120, "coherence_length_nm": 73, "sommerfeld_coefficient_with_phonon_enhancement_mJ_per_K2_per_mol_of_formula_units": 38, "states_of_both_spins_at_fermi_level_per_eV_per_atom": 0.9, "plasma_energy_eV": 2.1, "root_mean_square_fermi_speed_1e6_m_per_s": 0.21, "coupling_weighted_logarithmic_mean_phonon_energy_meV": 12, "coupling_weighted_root_mean_square_phonon_energy_meV": 14, "lambda_times_mean_square_phonon_energy_meV2": 120, "phonon_energy_below_which_half_of_lambda_lies_meV": 12, "highest_phonon_energy_meV": 29}, "structure": {"cell": {"a": 8.113}, "sites": [["Sr", "6b", 0, 0.5, 0.5], ["Ir", "8c", 0.1248, 0.1248, 0.1248], ["Sn", "8c", 0.3074, 0.3074, 0.3074]], "relaxed_in": "r²SCAN", "starting_structure": "a calculated one from the Materials Project"}, "ground_state": {"method": "r²SCAN", "program": "dft", "energy_above_hull_meV_per_atom": 0, "magnetic_order": "none"}, "notes_on_the_results": {"notes": ["The density of states is averaged over much less than 0.1 eV, and a mean over that range differs from it.", "The anisotropic transition temperature is from equations that let the gap vary over the Fermi surface, and follow the density of states away from the Fermi level. At a quarter of that temperature, the middle 90% of the states at the Fermi level have gaps of 0.35 to 0.44 meV, a spread of 23% of their mean.", "With an eighth of the points on the mesh for the Fermi surface, λ comes out 2% lower, and the transition 0.2 K lower. The density of states on the mesh for the Fermi surface is 4% above the converged one, so λ is probably about as much too high. The figure that is given for the states at the Fermi level is the converged one, and not the mesh's. The phonons' own mesh wasn't refined.", "The Fermi level lies on a narrow peak, where the density of states is 75% above its mean over about 0.2 eV either way. The smeared phonons don't feel that peak, and scattering would wash it out, so λ may be too high. Spin–orbit coupling is left out, which may matter with Ir."]}, "run_times": {"this_property": ["r²SCAN single point, 2 runs (11 atoms): 9 s (32 k-points) and 18 s (7×7×7 k-mesh) on 4 vCPUs (AMD EPYC).", "r²SCAN relaxation (11 atoms, 6×6×6 k-mesh, 2 steps): 9 s on 16 vCPUs (AMD EPYC).", "r²SCAN DFPT electron–phonon coupling with its ground state, Boltzmann resistivity and Eliashberg equations (11 atoms, 4×4×4 k-mesh, 2×2×2 q-mesh, 12×12×12 fine k- and q-mesh): 55 min on 16 vCPUs (AMD EPYC).", "Together these used 15 vCPU-hours."]}}